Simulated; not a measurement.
{"formula": "Ba2V4Te3O18", "space_group": "C2/c", "property": "relaxed structure and ground state", "method": {"name": "BLYP", "program": "dft", "in_general": "The crystal is relaxed with density functional theory in a plane-wave PAW code, using BLYP, a GGA functional, with spin. DFT starts from a learned potential's guess (PET-MAD or PET-OMat) where that lies near the starting structure, and from the starting structure too where the guess goes far. A few collinear magnetic orders are tried wherever a moment survives, and the relaxation keeps the starting symmetry unless such an order lowers it. All this is at 0 K, for perfectly ordered crystals, without zero-point energy, spin–orbit coupling, a Hubbard U or long-range dispersion forces."}, "structure": {"cell": {"a": 21.064, "b": 6.013, "c": 15.282, "beta": 99.99}, "sites": [["Ba", "8f", 0.1685, 0.1017, 0.2993], ["V", "8f", 0.0228, 0.1898, 0.1175], ["V", "8f", 0.2281, 0.0604, 0.0974], ["Te", "4e", 0, 0.714, 0.25], ["Te", "8f", 0.1159, 0.3743, 0.9628], ["O", "8f", 0.0439, 0.1911, 1.0101], ["O", "8f", 0.0417, 0.0719, 0.6842], ["O", "8f", 0.0529, 0.2831, 0.3859], ["O", "8f", 0.0724, 0.3707, 0.1772], ["O", "8f", 0.0883, 0.2481, 0.8468], ["O", "8f", 0.1762, 0.1201, 0.9891], ["O", "8f", 0.1964, 0.1358, 0.6527], ["O", "8f", 0.1937, 0.4608, 0.4129], ["O", "8f", 0.2317, 0.2899, 0.1602]], "relaxed_in": "BLYP", "starting_structure": "a measured one from the Crystallography Open Database", "before_relaxation": {"space_group": "C2/c", "cell": {"a": 19.81, "b": 5.619, "c": 14.817, "beta": 98.87}, "sites": [["Ba", "8f", 0.164, 0.0646, 0.2953], ["V", "8f", 0.0176, 0.0934, 0.1012], ["V", "8f", 0.2258, 0.0166, 0.0868], ["Te", "4e", 0, 0.6253, 0.25], ["Te", "8f", 0.1101, 0.3997, 0.9691], ["O", "8f", 0.0253, 0.1855, 0.9816], ["O", "8f", 0.0456, 0.155, 0.6861], ["O", "8f", 0.0528, 0.2106, 0.3734], ["O", "8f", 0.0802, 0.2718, 0.1486], ["O", "8f", 0.0906, 0.3262, 0.8438], ["O", "8f", 0.1667, 0.1241, 0.9864], ["O", "8f", 0.1944, 0.2002, 0.6409], ["O", "8f", 0.1944, 0.4144, 0.4371], ["O", "8f", 0.237, 0.2387, 0.1606]]}}, "values": {"volume_Å3_per_atom": 17.65, "density_g_per_cm3": 4.0, "formation_energy_eV_per_atom": -2.19, "band_gap_eV": 2.88, "least_direct_gap_eV": 2.95, "magnetic_order": "none"}, "measured": ["The calculation began from the structure of COD 1560485 (Liang et al., Journal of Solid State Chemistry, 2017, doi:10.1016/j.jssc.2017.02.016)."], "notes_on_the_results": {"notes": ["Relaxed Ba₂V₄Te₃O₁₈: space group C2/c, 54 atoms in the primitive cell, 17.65 Å³ per atom, 4.00 g/cm³", "Neighbours: Ba has 10 O at 2.76 to 3.22 Å. V1 and V2 have 4 O at 1.66 to 1.88 Å [VO₄ tetrahedron, uneven bonds, angles 101 to 116°]. Te1 has 4 O (2 at 1.94 and 2 at 2.18 Å, the nearest two 97° apart). Te2 has 4 O at 1.92 to 2.16 Å. O1 has 1 V at 1.77 Å and 1 Te at 2.10 Å (V–O–Te 129°). O2 and O6 have 1 V at 1.85 to 1.88 Å, 1 Te at 1.94 to 1.98 Å (V–O–Te 126 to 140°) and 1 Ba at 3.11 to 3.17 Å. O3 and O4 have 1 V at 1.67 to 1.68 Å and 1 Ba at 2.98 to 3.16 Å. O5 has 2 Te at 1.92 and 2.18 Å (132° apart) and 1 Ba at 2.87 Å. O7 has 1 V at 1.66 Å and 2 Ba at 2.80 and 3.22 Å. O8 has 1 V at 1.79 Å, 1 Te at 2.16 Å (V–O–Te 130°) and 1 Ba at 2.76 Å. O9 has 1 V at 1.68 Å and 2 Ba at 2.80 and 2.92 Å. The shortest Ba–V distance is 3.53 Å and V–V 3.98 Å.", "DFT ends in this structure both from the starting structure and from a learned potential's guess.", "Formation energy: −2.190 eV per atom, from bcc Ba (space group Im-3m), bcc V (space group Im-3m), trigonal Te (space group P3_121) and O₂ molecules.", "Magnetism: no moments survive from a start with parallel spins.", "Band gap (BLYP): 2.88 eV, indirect, from the zone-boundary point k = (0.5, 0.5, −0.5) to a point near k = (0, 0.13, 0). The least direct gap is 2.95 eV, at a point near k = (0.5, 0.3, 0). Here k is in the reciprocal axes of the conventional cell."]}, "run_times": {"this_calculation": ["The learned potential PET-OMat, first guess at the structure, which DFT may not use (54 atoms): 11 s on 4 vCPUs (Intel Xeon).", "BLYP single point, 3 runs (54 atoms): from 13 s (15 k-points, spin-polarised) to 48 s (48 k-points) on 16 vCPUs, summing to 76 s.", "BLYP relaxation, 3 runs (54 atoms): from 14 s (10 k-points, 2 steps) to 70 s (10 k-points, 12 steps) on 16 vCPUs, summing to 2.4 min.", "BLYP single point with band energies, 2 runs (54 atoms, 15 k-points): 29 s (bands at 37 k-points) and 32 s (bands at 40 k-points) on 16 vCPUs.", "Together these used 76 vCPU-minutes."]}}